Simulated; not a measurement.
{"material": "amorphous SiO₂/largely crystalline HfO₂ with an oxide layer of 75% Dy and 25% Sm", "family": "dipole layers between amorphous silica and largely crystalline hafnia", "design": {"dopant": "Dy", "codopant": "Sm", "share": 25}, "added_cations_1e14_per_cm2": {"Dy": 5.44, "Sm": 1.81}, "method": "Learned potentials made this structure. NEP89 quenched the two films, and PET-MAD relaxed them, and then, with every mass set to 25 u, melted the middle of the stack at 5000 K, held it at 3200 K for 4.5 ps, cooled it to 1400 K in 9 ps and then to 100 K, and relaxed it. r²SCAN in our DFT code at 500 eV (PAW, Γ point, dipole correction) then relaxed it for up to 12 steps, towards 0.12 eV/Å. Atoms tagged 0 stayed where the potentials put them, and those tagged 2 moved as one body. The undoped stacks' and crystalline oxides' values were calculated beforehand in our DFT code, with the same PAW files. A threshold shift is the vacuum step of a blank, which is the same stack with a layer of HfO₂, less this stack's. The learned potential is poor for open 4f shells, so it melted Y in place of Dy, and only the DFT relaxation tells the two apart. There Dy is trivalent, with its 4f electrons held in the core, so their levels are left out of the gap. The learned potential is poor for open 4f shells, so it melted Y in place of Sm, and only the DFT relaxation tells the two apart. There Sm is trivalent, with its 4f electrons held in the core, so their levels are left out of the gap.", "check_against_measurements": "This method missed its check: for six elements, differences between mean shifts were 0.32 V off, where 0.25 was allowed and predicting no change gives 0.44. That supports a large change's direction, and not its size. The other quantities are unchecked. Measured with Dy alone, in other stacks: about −0.25 V from a 1 nm cap, of which an unknown share reached the interface (Van Elshocht et al., Journal of Vacuum Science and Technology B 27, 209, 2009). No measured shift was compared for Sm.", "limits": "There is no silicon channel, gate metal or fixed charge, and the layer was put at the interface by hand. The potentials have no explicit long-range electrostatics. PET-MAD's energies favour large dipoles more than r²SCAN's do, so it probably exaggerates differences between layers. The slab's free faces can set its gap. The melt's height is fixed by an assumed volume for each oxide, which the added thickness mostly repeats.", "note": "This is one small glass. Its step scatters from glass to glass by 0.6 to 1.2 V, depending on the layer, so only the mean of many is a prediction. A state's shares are as our DFT code divides it among the atoms, and another division would give other shares.", "caution": "Some of these results are doubtful; see the notes after them.", "zero_of_the_shifts": "The blank only adds HfO₂ to HfO₂, which should shift nothing, yet its vacuum step lies 0.26 ± 0.05 V from that of the stack with no layer, for an unknown cause. So the zero of these shifts is unsure by about that much, and those from the blank were mostly more negative than the measured ones.", "threshold_shift_of_all_cells_V": {"mean": -0.396, "standard_error": 0.062, "cells": 128, "mean_from_the_stack_with_no_layer": -0.131}, "r2SCAN": {"vacuum_step_hafnia_less_silica_eV": -0.816, "slab_gap_eV": 3.471, "highest_filled_state_shares": {"Si": 0.01, "O": 0.94, "Hf": 0.0, "Dy": 0.05, "Sm": 0.0}, "lowest_empty_state_shares": {"Si": 0.0, "O": 0.42, "Hf": 0.58, "Dy": 0.0, "Sm": 0.0}, "threshold_shift_V": -0.345, "largest_force_left_eV_per_angstrom": 0.083, "dopants": {"Dy": {"effective_coordination_number": 5.04, "oxygen_bond_angstrom": 2.248, "share_of_its_oxygens_on_Si": 0.57, "share_of_its_oxygens_on_Hf": 0.46}, "Sm": {"effective_coordination_number": 6.02, "oxygen_bond_angstrom": 2.384, "share_of_its_oxygens_on_Si": 0.42, "share_of_its_oxygens_on_Hf": 0.58}}, "Si_O_Si_bridges": 41, "oxygens_on_one_Si": 14, "O_O_bonds": 0}, "structure_from_the_learned_potentials": {"cell_angstrom": [10.5, 10.5, 30.0], "elements": "Si Si O O Si O Si O Si Si O O O O O O Si O O Si O O Si O O O O O Si O O O O Si O O Si Si O O Si O Si Si O O Si Si O O O O O O Si O O O O O O O Si O O Si O Si Si O O Si O O O O O O Hf O Hf O O O Hf O O O O O O O Hf O O Hf O O O Hf O Hf Hf Hf Hf O Hf O Hf Hf O Hf O O O O O Hf O O Hf Hf O O Hf Hf O O O O O O O O O Hf Hf O O O Hf O Hf Hf Dy O O O O O Dy Sm O O O O Sm Dy Dy Dy O O O Dy", "tags": "01010000111000011101111001001111111001100001110001010110001110011110111022211112211121111122122211112122122121122121211221212111121112221121111211111111111111111111", "positions_angstrom": [[4.026, 0.804, 6.395], [9.14, 4.119, 11.017], [7.85, 9.579, 5.549], [8.631, 5.593, 11.554], [6.425, 9.243, 6.306], [7.815, 1.216, 8.762], [9.622, 6.257, 6.224], [5.628, 2.714, 9.042], [2.898, 6.66, 10.281], [2.997, 2.373, 11.151], [3.795, 4.568, 13.795], [0.784, 2.546, 5.704], [5.471, 4.987, 5.755], [0.204, 5.222, 5.524], [9.85, 6.064, 7.843], [4.308, 6.876, 9.418], [7.009, 2.201, 9.777], [1.81, 8.086, 14.05], [6.724, 6.075, 7.816], [5.92, 6.394, 9.279], [10.361, 4.495, 9.992], [3.6, 3.655, 10.379], [0.55, 4.833, 15.157], [9.876, 7.841, 5.877], [8.093, 5.905, 5.714], [0.102, 8.593, 11.32], [2.8, 4.302, 5.643], [1.184, 4.244, 7.716], [7.466, 6.703, 11.772], [6.626, 1.401, 11.123], [1.66, 6.289, 9.296], [2.207, 1.683, 9.907], [5.671, 9.829, 12.528], [4.721, 3.962, 9.31], [5.756, 4.973, 9.999], [3.598, 0.368, 7.928], [8.024, 10.09, 8.672], [2.54, 4.668, 12.847], [6.862, 7.202, 10.323], [4.524, 2.376, 6.239], [1.084, 0.961, 6.007], [5.212, 10.276, 5.922], [9.383, 9.387, 6.118], [9.112, 9.271, 11.495], [9.596, 3.172, 12.206], [1.676, 9.752, 9.484], [1.238, 4.073, 6.105], [2.177, 0.593, 8.717], [4.113, 4.438, 7.896], [1.959, 10.325, 12.17], [6.049, 7.687, 5.908], [2.822, 5.716, 11.612], [2.629, 0.649, 5.526], [8.346, 9.518, 10.128], [5.62, 0.946, 12.328], [6.734, 9.429, 7.909], [9.28, 9.691, 7.724], [1.032, 0.646, 7.595], [7.987, 3.433, 10.102], [2.08, 3.123, 12.298], [1.215, 5.233, 13.669], [10.432, 10.447, 5.425], [4.257, 4.004, 6.338], [6.194, 1.462, 13.766], [4.154, 1.505, 11.859], [1.577, 9.315, 11.019], [8.328, 8.06, 12.341], [0.467, 5.274, 8.736], [2.587, 0.425, 15.565], [6.457, 6.317, 12.918], [5.344, 6.004, 19.151], [6.55, 6.152, 6.222], [5.476, 9.823, 23.763], [7.942, 8.404, 22.42], [2.926, 9.946, 23.876], [8.902, 0.963, 15.006], [6.668, 6.21, 16.494], [0.116, 1.504, 21.828], [1.816, 6.412, 18.232], [10.449, 9.974, 23.919], [9.778, 1.4, 23.566], [5.723, 8.553, 18.184], [3.393, 2.903, 20.664], [3.416, 7.607, 17.79], [9.545, 4.737, 23.433], [0.246, 3.15, 19.25], [8.632, 0.728, 17.828], [8.384, 6.529, 20.625], [8.2, 4.757, 18.247], [0.195, 4.81, 21.715], [3.037, 6.604, 23.804], [7.966, 4.552, 22.249], [4.676, 1.425, 19.749], [0.541, 3.063, 23.712], [8.411, 6.429, 23.894], [6.697, 10.008, 22.193], [6.247, 10.362, 20.252], [3.739, 9.758, 19.809], [2.809, 6.575, 20.13], [2.076, 10.054, 18.721], [5.506, 1.348, 21.957], [4.506, 7.877, 19.644], [4.181, 8.286, 23.314], [1.871, 3.059, 22.187], [7.136, 10.032, 18.498], [2.694, 8.313, 21.9], [1.582, 10.01, 22.27], [6.301, 9.91, 15.984], [4.233, 1.1, 23.567], [9.814, 1.241, 19.654], [0.154, 8.089, 21.776], [9.603, 8.079, 23.471], [0.351, 6.489, 23.775], [5.412, 8.088, 21.572], [2.771, 4.851, 21.959], [4.598, 7.6, 14.892], [5.758, 1.79, 24.575], [3.993, 4.678, 20.105], [8.513, 2.614, 20.272], [8.628, 3.009, 24.275], [6.907, 6.378, 22.376], [9.273, 4.47, 19.987], [8.017, 0.919, 22.845], [5.326, 5.111, 21.756], [4.3, 4.987, 23.468], [4.617, 8.773, 16.439], [10.401, 6.077, 19.002], [5.676, 3.771, 16.205], [3.065, 1.918, 15.958], [3.457, 3.064, 23.637], [0.601, 0.783, 17.827], [2.793, 4.607, 18.468], [8.476, 8.351, 18.136], [5.529, 6.816, 23.75], [2.711, 1.195, 22.045], [1.664, 6.514, 22.205], [6.264, 4.689, 17.89], [5.405, 3.366, 19.228], [5.989, 4.342, 24.254], [1.336, 5.368, 16.488], [9.829, 10.435, 16.356], [8.793, 9.924, 20.105], [9.575, 8.019, 19.803], [6.818, 2.857, 23.335], [5.475, 5.57, 14.68], [0.418, 3.239, 15.288], [0.831, 8.338, 18.546], [5.692, 0.984, 18.007], [9.176, 10.468, 12.54], [1.034, 0.375, 15.106], [5.329, 1.658, 15.864], [7.457, 9.954, 14.117], [3.86, 10.364, 14.704], [2.826, 9.845, 16.784], [9.257, 8.7, 15.363], [2.704, 8.101, 11.066], [8.698, 6.614, 16.877], [10.419, 1.748, 13.546], [3.582, 8.8, 13.188], [1.71, 2.919, 17.55], [9.729, 5.804, 15.074], [0.956, 10.315, 20.353], [2.981, 1.424, 18.656], [10.446, 7.507, 13.758]]}, "structure_after_r2SCAN": {"cell_angstrom": [10.5, 10.5, 30.0], "elements": "Si Si O O Si O Si O Si Si O O O O O O Si O O Si O O Si O O O O O Si O O O O Si O O Si Si O O Si O Si Si O O Si Si O O O O O O Si O O O O O O O Si O O Si O Si Si O O Si O O O O O O Hf O Hf O O O Hf O O O O O O O Hf O O Hf O O O Hf O Hf Hf Hf Hf O Hf O Hf Hf O Hf O O O O O Hf O O Hf Hf O O Hf Hf O O O O O O O O O Hf Hf O O O Hf O Hf Hf Dy O O O O O Dy Sm O O O O Sm Dy Dy Dy O O O Dy", "tags": "01010000111000011101111001001111111001100001110001010110001110011110111022211112211121111122122211112122122121122121211221212111121112221121111211111111111111111111", "positions_angstrom": [[4.026, 0.804, 6.395], [9.138, 4.139, 10.994], [7.85, 9.579, 5.549], [8.64, 5.635, 11.462], [6.425, 9.243, 6.306], [7.815, 1.216, 8.762], [9.622, 6.257, 6.224], [5.628, 2.714, 9.042], [2.887, 6.662, 10.228], [2.953, 2.41, 11.114], [3.71, 4.649, 13.777], [0.784, 2.546, 5.704], [5.471, 4.987, 5.755], [0.204, 5.222, 5.524], [9.85, 6.064, 7.843], [4.298, 6.882, 9.372], [7.023, 2.225, 9.755], [1.855, 8.066, 13.994], [6.724, 6.075, 7.816], [5.905, 6.4, 9.254], [10.393, 4.49, 10.0], [3.559, 3.676, 10.323], [0.275, 4.888, 14.94], [9.876, 7.841, 5.877], [8.093, 5.905, 5.714], [0.094, 8.591, 11.283], [2.8, 4.302, 5.643], [1.184, 4.244, 7.716], [7.472, 6.728, 11.681], [6.642, 1.442, 11.102], [1.645, 6.314, 9.249], [2.162, 1.689, 9.892], [5.603, 9.857, 12.384], [4.724, 3.963, 9.304], [5.74, 4.989, 10.0], [3.598, 0.368, 7.928], [8.024, 10.09, 8.672], [2.477, 4.701, 12.797], [6.863, 7.239, 10.245], [4.524, 2.376, 6.239], [1.084, 0.961, 6.007], [5.212, 10.276, 5.922], [9.383, 9.387, 6.118], [9.109, 9.281, 11.463], [9.539, 3.21, 12.21], [1.661, 9.74, 9.437], [1.238, 4.073, 6.105], [2.177, 0.593, 8.717], [4.113, 4.438, 7.896], [1.964, 10.322, 12.105], [6.049, 7.687, 5.908], [2.797, 5.73, 11.558], [2.629, 0.649, 5.526], [8.333, 9.513, 10.112], [5.583, 0.974, 12.244], [6.734, 9.429, 7.909], [9.28, 9.691, 7.724], [1.032, 0.646, 7.595], [8.001, 3.465, 10.046], [2.052, 3.163, 12.255], [1.116, 5.27, 13.552], [10.432, 10.447, 5.425], [4.257, 4.004, 6.338], [6.128, 1.475, 13.687], [4.129, 1.552, 11.788], [1.566, 9.311, 10.968], [8.311, 8.074, 12.279], [0.467, 5.274, 8.736], [2.465, 0.468, 15.391], [6.412, 6.338, 12.771], [5.156, 6.142, 18.934], [6.55, 6.152, 6.222], [5.277, 10.004, 23.514], [7.742, 8.585, 22.172], [2.727, 10.128, 23.627], [8.78, 0.854, 15.006], [6.583, 6.348, 16.362], [-0.051, 1.642, 21.594], [1.628, 6.594, 17.965], [10.25, 10.155, 23.67], [9.578, 1.581, 23.318], [5.597, 8.659, 18.048], [3.174, 3.081, 20.417], [3.3, 7.669, 17.527], [9.346, 4.918, 23.185], [0.07, 3.31, 19.061], [8.46, 0.958, 17.708], [8.177, 6.787, 20.322], [8.075, 4.828, 18.06], [0.0, 5.0, 21.477], [2.838, 6.785, 23.555], [7.767, 4.733, 22.001], [4.495, 1.616, 19.548], [0.342, 3.244, 23.464], [8.211, 6.611, 23.645], [6.498, 10.189, 21.944], [6.02, 10.549, 20.008], [3.536, 9.88, 19.594], [2.589, 6.744, 19.877], [1.907, 10.243, 18.523], [5.306, 1.529, 21.709], [4.328, 8.009, 19.443], [3.982, 8.467, 23.066], [1.672, 3.24, 21.938], [6.908, 10.249, 18.239], [2.494, 8.494, 21.652], [1.383, 10.191, 22.021], [6.21, 10.032, 15.98], [4.034, 1.281, 23.318], [9.593, 1.421, 19.454], [-0.054, 8.245, 21.522], [9.404, 8.26, 23.222], [0.151, 6.671, 23.526], [5.22, 8.255, 21.335], [2.572, 5.032, 21.711], [4.702, 7.735, 14.698], [5.559, 1.971, 24.326], [3.773, 4.842, 19.835], [8.338, 2.804, 20.124], [8.429, 3.191, 24.026], [6.708, 6.559, 22.128], [9.113, 4.634, 19.788], [7.817, 1.101, 22.596], [5.12, 5.28, 21.506], [4.101, 5.168, 23.22], [4.511, 8.846, 16.286], [10.22, 6.319, 18.795], [5.592, 3.882, 16.04], [2.89, 1.993, 15.733], [3.258, 3.245, 23.389], [0.416, 0.937, 17.652], [2.578, 4.774, 18.162], [8.511, 8.764, 17.724], [5.33, 6.997, 23.502], [2.512, 1.376, 21.797], [1.465, 6.695, 21.957], [6.149, 4.838, 17.704], [5.213, 3.524, 19.028], [5.79, 4.524, 24.006], [0.856, 5.657, 16.276], [9.666, 10.318, 16.403], [8.54, 10.082, 19.928], [9.423, 8.272, 19.572], [6.619, 3.038, 23.087], [5.456, 5.65, 14.547], [0.265, 3.311, 15.218], [0.665, 8.551, 18.152], [5.482, 1.186, 17.797], [9.163, 10.487, 12.484], [0.897, 0.328, 15.024], [5.155, 1.791, 15.678], [7.347, 9.839, 14.051], [3.766, 10.414, 14.557], [2.771, 9.972, 16.661], [9.267, 8.621, 15.155], [2.689, 8.102, 10.995], [8.747, 6.706, 16.68], [10.225, 1.707, 13.586], [3.579, 8.821, 13.059], [1.507, 3.014, 17.329], [9.426, 5.752, 14.674], [0.692, 10.376, 20.114], [2.786, 1.592, 18.456], [10.465, 7.528, 13.617]]}, "notes_on_the_results": {"known_limit": "Where our DFT code holds a lanthanide's 4f shell in the core, it uses pslibrary's PAW files with an added f projector. That projector was set by agreement with VASP, so a repeat in VASP isn't wholly independent. "}, "run_times": ["melt and quench of 2 cells with the learned potential PET-MAD, 64 runs (164 atoms): 2,102 to 5,793 s each on 4 vCPUs (AMD EPYC, Intel Xeon).", "r²SCAN relaxation in our DFT code, 128 runs (164 atoms): 162 to 1,256 s each on 16 vCPUs (AMD EPYC, Intel Xeon).", "HSE06 single point in our DFT code, 4 runs (164 atoms): 432 to 1,277 s each on 16 vCPUs (AMD EPYC, Intel Xeon)."]}